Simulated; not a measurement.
{"formula": "La2Co5Zn5", "space_group": "Pmmm", "property": "plasma frequency and Fermi velocity", "method": {"name": "r²SCAN", "program": "The DFT code and BoltzTraP2 26.3.1", "known_error": "In our tests on 28 metals, its plasma frequencies missed the measured ones by 13% in the median and were mostly too high, most of all in the magnets Fe and FeSn, at 1.7 and 2.6 times the measured."}, "notes": ["BoltzTraP2 interpolated the bands from 1664 irreducible k-points. The sums over the Fermi surface are at 300 K, without spin–orbit coupling. The plasma frequency is Drude's, unscreened. All electrons are taken to have one mean free path λ, which isn't calculated. Correlations that make electrons heavier are left out.", "These are the figures of the magnetic order that is given, and can change much with that order.", "The remaining notes are on the crystal's structure and ground state.", "r²SCAN puts the magnetic metals Cr, Fe and Co too low in energy beside many of their compounds, so one that has been made can seem unstable, most of all where that element is among its competing phases.", "r²SCAN can give a metal moments that are too large, or that the real one lacks, and can choose the wrong order."], "structure": {"cell": {"a": 4.17, "b": 5.072, "c": 9.136}, "sites": [["La", "1a", 0, 0, 0], ["La", "1g", 0, 0.5, 0.5], ["Co", "1d", 0.5, 0, 0.5], ["Co", "4v", 0.5, 0.2488, 0.2585], ["Zn", "1f", 0.5, 0.5, 0], ["Zn", "2q", 0, 0, 0.3285], ["Zn", "2r", 0, 0.5, 0.1775]], "relaxed_in": "r²SCAN", "starting_structure": "a guess, made by putting other elements into a known structure and scaling its cell"}, "values": {"plasma_frequency_eV": 2.41, "rms_fermi_velocity_1e5_m_per_s": 2.57, "resistivity_times_mean_free_path_1e-16_ohm_m2": 23.9, "lowest_plasma_frequency_eV": 1.9, "highest_plasma_frequency_eV": 3.03, "resistivity_times_mean_free_path_along_best_axis_1e-16_ohm_m2": 14.7, "resistivity_times_mean_free_path_along_worst_axis_1e-16_ohm_m2": 35.1}, "ground_state": {"method": "r²SCAN", "program": "dft", "energy_above_hull_meV_per_atom": 107, "magnetic_order": "antiferromagnetic"}, "notes_on_the_results": {"notes": ["The plasma frequency is 3.03 eV along a, 2.15 along b and 1.90 along c, with a root mean square of 2.41. On their own k-mesh, these sums have 0.54 states per eV and atom at the Fermi level.", "The resistivity times λ is 14.7 × 10⁻¹⁶ Ω m² along a, 34.1 along b and 35.1 along c, with a harmonic mean of 23.9."]}, "run_times": {"this_property": ["r²SCAN single point with band energies, 14 runs (24 atoms, 224 k-points, spin-polarised): from 48 s (bands at 48 k-points) to 4.2 min (bands at 333 k-points) on 16 vCPUs (AMD EPYC), summing to 32 min.", "BoltzTraP2, band interpolation and Boltzmann transport, 5 runs (24 atoms): from 4 s (20 bands, 105 irreducible k-points) to 24 s (22 bands, 1,664 irreducible k-points) on 4 vCPUs (AMD EPYC), summing to 47 s.", "Together these used 8.7 vCPU-hours."]}}